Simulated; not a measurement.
{"formula": "Sc5ZrNi4", "space_group": "P4/mmm", "property": "relaxed structure and formation energy", "method": {"name": "r²SCAN", "program": "dft", "known_error": "On alloys and other crystals with few anions or none in our tests, it missed measured formation enthalpies by 0.05 eV per atom and volumes by 1.5% on average. Its competing phases and elements may have used any of our builds. Put on one zero, their energies agreed within 0.13 meV per atom in nine of ten, but about one magnetic run in fifty ended in another state."}, "notes": ["A learned potential took the relaxation's first steps, and DFT finished it. No distortion of lower symmetry was looked for, except any that an order of spins or orbitals brings, so the crystal may be unstable against one.", "The hull is built from a list of measured and predicted phases of these elements, in the same method. Most of those were relaxed by a learned potential and then loosely by DFT, which in a few left the potential's cell as it was.", "In our tests the cohesive energies of 22 transition metals missed by 0.4 eV per atom on average, and a compound carries its elements' errors in proportion.", "The states at the Fermi level are averaged over about 0.1 eV.", "A label such as Sc1 counts that element's sites, in the structure's order.", "The formation energy is relative to hcp Sc (ferromagnetic in r²SCAN, unlike the real metal; the moments lower that metal by about 40 meV per Sc atom), ω-Zr (lower in r²SCAN than its usual form) and ferromagnetic fcc Ni.", "Our list of phases has no other structure of this formula, so none was compared."], "caution": "Some of these results are doubtful; see the notes after them.", "structure": {"cell": {"a": 3.158, "c": 17.252}, "sites": [["Sc", "1a", 0, 0, 0], ["Sc", "2g", 0, 0, 0.1826], ["Sc", "2g", 0, 0, 0.3634], ["Zr", "1d", 0.5, 0.5, 0.5], ["Ni", "2h", 0.5, 0.5, 0.0914], ["Ni", "2h", 0.5, 0.5, 0.2727]], "relaxed_in": "r²SCAN", "before_relaxation": {"source": "a calculated one from the Alexandria database", "space_group": "P4/mmm", "cell": {"a": 3.171, "c": 17.341}, "sites": [["Sc", "1a", 0, 0, 0], ["Sc", "2g", 0, 0, 0.184], ["Sc", "2g", 0, 0, 0.3668], ["Zr", "1d", 0.5, 0.5, 0.5], ["Ni", "2h", 0.5, 0.5, 0.0921], ["Ni", "2h", 0.5, 0.5, 0.2745]]}}, "values": {"formation_energy_eV_per_atom": -0.357, "energy_above_hull_meV_per_atom": 38, "cohesive_energy_eV_per_atom": 4.8, "band_gap_eV": 0.0, "states_at_fermi_level_per_eV_per_atom": 0.73, "unenhanced_sommerfeld_coefficient_mJ_per_K2_per_mol_of_atoms": 1.73, "density_g_per_cm3": 5.32, "volume_Å3_per_atom": 17.21, "magnetic_order": "antiferromagnetic", "kind_of_order_is_decided_in_this_method": false, "net_moment_μB_per_formula_unit": 0.0, "dimensions_of_bonding": 3, "is_polar": false, "nearest_neighbours_Å": {"Sc–Ni": 2.72, "Zr–Zr": 3.16}, "neighbours": {"Sc1": "8 Ni at 2.73 Å and 6 Sc (2 at 3.15 and 4 at 3.16 Å)", "Sc2": "8 Ni (4 at 2.72 and 4 at 2.73 Å) and 6 Sc (1 at 3.12, 1 at 3.15 and 4 at 3.16 Å)", "Sc3": "4 Ni at 2.73 Å, 5 Sc (1 at 3.12 and 4 at 3.16 Å) and 4 Zr at 3.25 Å", "Zr": "4 Zr at 3.16 Å and 8 Sc at 3.25 Å [cuboctahedron]", "Ni1": "8 Sc at 2.73 Å and 6 Ni (1 at 3.13, 1 at 3.15 and 4 at 3.16 Å)", "Ni2": "8 Sc (4 at 2.72 and 4 at 2.73 Å) and 5 Ni (1 at 3.13 and 4 at 3.16 Å)"}, "shortest_distances_of_other_pairs_Å": {"Zr–Ni": 3.92}, "lowest_mixture_of_other_formulas": [{"formula": "ScNi", "space_group": "Pm-3m", "share_of_atoms": 0.4, "formation_energy_eV_per_atom": -0.466, "structure_is_from": "the Materials Project"}, {"formula": "Sc2Ni", "space_group": "Pnma", "share_of_atoms": 0.3, "formation_energy_eV_per_atom": -0.337, "structure_is_by_analogy": true}, {"formula": "ScZrNi", "space_group": "Pnma", "share_of_atoms": 0.3, "formation_energy_eV_per_atom": -0.357, "structure_is_by_analogy": true}], "energy_above_that_mixture_meV_per_atom": 38}, "notes_on_the_results": {"notes": ["The relaxed crystal is itself among the listed phases, one from Alexandria.", "The magnetic order is undecided, since the lowest states are too close to rank with confidence. Only some starts reach its moments, and DFT often gives such a metal moments that the real one lacks, so this one's may not be real."]}, "run_times": {"relaxation_and_ground_state": ["The learned potential PET-OMat, first guess at the structure, which DFT may not use (10 atoms): 10 s on 4 vCPUs (AMD EPYC).", "r²SCAN single point, 19 runs: from 9 s (10 atoms, 200 k-points, light settings) to 40 s (20 atoms, 98 k-points, spin-polarised, light settings) on 4 vCPUs (AMD EPYC), summing to 6.1 min.", "r²SCAN single point, 5 runs (20 atoms, spin-polarised): from 16 s (128 k-points, light settings) to 42 s (256 k-points) on 16 vCPUs (AMD EPYC), summing to 2.1 min.", "r²SCAN relaxation, 4 runs: from 11 s (10 atoms, 484 k-points, 4 steps) to 78 s (20 atoms, 256 k-points, spin-polarised, 5 steps) on 16 vCPUs (AMD EPYC), summing to 1.9 min.", "r²SCAN single point with band energies (20 atoms, 256 k-points, bands at 91 k-points, spin-polarised): 78 s on 16 vCPUs (AMD EPYC).", "Together these used 1.8 vCPU-hours."]}}